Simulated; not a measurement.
{"formula": "HfTi2C", "space_group": "R-3m", "property": "relaxed structure and formation energy", "method": {"name": "r²SCAN", "program": "dft", "known_error": "On alloys and other crystals with few anions or none in our tests, it missed measured formation enthalpies by 0.05 eV per atom and volumes by 1.5% on average. Its competing phases and elements may have used any of our builds. Put on one zero, their energies agreed within 0.13 meV per atom in nine of ten, but about one magnetic run in fifty ended in another state."}, "notes": ["A learned potential took the relaxation's first steps, and DFT finished it. No distortion of lower symmetry was looked for, except any that an order of spins or orbitals brings, so the crystal may be unstable against one.", "The values with spin–orbit coupling rest on a further run, with no atom moved. All the others leave it out.", "The hull is built from a list of measured and predicted phases of these elements, in the same method. Most of those were relaxed by a learned potential and then loosely by DFT, which in a few left the potential's cell as it was.", "In our tests the cohesive energies of 22 transition metals missed by 0.4 eV per atom on average, and a compound carries its elements' errors in proportion.", "The states at the Fermi level are averaged over about 0.1 eV.", "The formation energy is relative to hcp Hf, ω-Ti (lower in r²SCAN than its usual form) and graphite.", "Our list of phases has no other structure of this formula, so none was compared."], "structure": {"cell": {"a": 3.067, "c": 22.647}, "sites": [["Hf", "3a", 0, 0, 0], ["Ti", "6c", 0, 0, 0.2187], ["C", "3b", 0, 0, 0.5]], "relaxed_in": "r²SCAN", "before_relaxation": {"source": "a calculated one from the Alexandria database", "space_group": "R-3m", "cell": {"a": 3.07, "c": 22.756}, "sites": [["Hf", "3a", 0, 0, 0], ["Ti", "6c", 0, 0, 0.2186], ["C", "3b", 0, 0, 0.5]]}}, "values": {"formation_energy_eV_per_atom": -0.488, "energy_above_hull_meV_per_atom": 89, "cohesive_energy_eV_per_atom": 6.32, "band_gap_eV": 0.0, "states_at_fermi_level_per_eV_per_atom": 0.69, "unenhanced_sommerfeld_coefficient_mJ_per_K2_per_mol_of_atoms": 1.63, "density_g_per_cm3": 7.73, "volume_Å3_per_atom": 15.37, "magnetic_order": "none", "formation_energy_with_spin_orbit_eV_per_atom": -0.492, "band_gap_with_spin_orbit_eV": 0.0, "states_at_fermi_level_with_spin_orbit_per_eV_per_atom": 0.68, "dimensions_of_bonding": 3, "is_polar": false, "nearest_neighbours_Å": {"Ti–C": 2.13, "Hf–Hf": 3.07}, "neighbours": {"Hf": "6 Hf at 3.07 Å and 6 Ti at 3.14 Å [cuboctahedron]", "Ti": "3 C at 2.13 Å, 9 Ti (3 at 2.95 and 6 at 3.07 Å) and 3 Hf at 3.14 Å", "C": "6 Ti at 2.13 Å [CTi₆ octahedron]"}, "lowest_mixture_of_other_formulas": [{"formula": "Ti3C2", "space_group": "Fddd", "share_of_atoms": 0.417, "formation_energy_eV_per_atom": -0.903, "structure_is_from": "Alexandria"}, {"formula": "HfTi2", "space_group": "P6/mmm", "share_of_atoms": 0.375, "formation_energy_eV_per_atom": -0.017, "structure_is_from": "OQMD"}, {"formula": "Hf3C2", "space_group": "Fddd", "share_of_atoms": 0.208, "formation_energy_eV_per_atom": -0.929, "structure_is_from": "Alexandria"}], "energy_above_that_mixture_meV_per_atom": 89}, "notes_on_the_results": {"notes": ["Through its 3 C, Ti shares edges with 3 Ti, and corners with 9 Ti (Ti–C–Ti 92 to 180°). That count leaves out Hf.", "No lower state came from starting with parallel or opposed spins."]}, "run_times": {"relaxation_and_ground_state": ["The learned potential PET-MAD, first guess at the structure, which DFT may not use (4 atoms): 15 s on 4 vCPUs (Intel Xeon).", "r²SCAN single point, 8 runs: from 5 s (4 atoms, 784 k-points, light settings) to 13 s (8 atoms, 361 k-points, spin-polarised, light settings) on 4 vCPUs, summing to 69 s.", "r²SCAN single point, 2 runs (8 atoms, 392 k-points, spin-polarised, light settings): 10 to 13 s each on 16 vCPUs (AMD EPYC).", "r²SCAN relaxation (4 atoms, 722 k-points, 5 steps): 10 s on 4 vCPUs (AMD EPYC).", "r²SCAN relaxation (4 atoms, 4,624 k-points, 5 steps): 16 s on 16 vCPUs (AMD EPYC).", "r²SCAN single point with band energies (4 atoms, 784 k-points, bands at 406 k-points): 12 s on 4 vCPUs (AMD EPYC).", "r²SCAN single point with density of states (4 atoms, 2,700 k-points): 18 s on 4 vCPUs (AMD EPYC).", "r²SCAN+SOC single point with density of states (4 atoms, 2,700 k-points): 16 s on 16 vCPUs (AMD EPYC).", "Together these used 23 vCPU-minutes."]}}